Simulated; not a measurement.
{"formula": "Mg5Pd6Al", "space_group": "Immm", "property": "plasma frequency and Fermi velocity", "method": {"name": "r²SCAN", "program": "The DFT code and BoltzTraP2 26.3.1", "known_error": "In our tests on 28 metals, its plasma frequencies missed the measured ones by 13% in the median and were mostly too high, most of all in the magnets Fe and FeSn, at 1.7 and 2.6 times the measured."}, "notes": ["BoltzTraP2 interpolated the bands from 3306 irreducible k-points. The sums over the Fermi surface are at 300 K, without spin–orbit coupling. The plasma frequency is Drude's, unscreened. All electrons are taken to have one mean free path λ, which isn't calculated. Correlations that make electrons heavier are left out."], "values": {"plasma_frequency_eV": 6.92, "rms_fermi_velocity_1e5_m_per_s": 8.7, "resistivity_times_mean_free_path_1e-16_ohm_m2": 9.29, "lowest_plasma_frequency_eV": 6.56, "highest_plasma_frequency_eV": 7.3, "resistivity_times_mean_free_path_along_best_axis_1e-16_ohm_m2": 8.54, "resistivity_times_mean_free_path_along_worst_axis_1e-16_ohm_m2": 9.91}, "structure": {"cell": {"a": 4.439, "b": 6.267, "c": 13.306}, "sites": [["Mg", "2a", 0, 0, 0], ["Mg", "4i", 0, 0, 0.3295], ["Mg", "4j", 0.5, 0, 0.1655], ["Pd", "4h", 0, 0.2367, 0.5], ["Pd", "8l", 0, 0.2572, 0.1616], ["Al", "2d", 0.5, 0, 0.5]], "relaxed_in": "r²SCAN", "starting_structure": "a calculated one from the Alexandria database"}, "ground_state": {"method": "r²SCAN", "program": "dft", "energy_above_hull_meV_per_atom": 0, "magnetic_order": "none"}, "notes_on_the_results": {"notes": ["The plasma frequency is 7.30 eV along a, 6.88 along c and 6.56 along b, with a root mean square of 6.92. On their own k-mesh, these sums have 0.37 states per eV and atom at the Fermi level.", "The resistivity times λ is 8.54 × 10⁻¹⁶ Ω m² along a, 9.51 along c and 9.91 along b, with a harmonic mean of 9.29."]}, "run_times": {"this_property": ["r²SCAN single point with band energies, 13 runs (12 atoms, 243 k-points): from 10 s (bands at 192 k-points) to 32 s (bands at 827 k-points) on 16 vCPUs (AMD EPYC), summing to 4.5 min.", "BoltzTraP2, band interpolation and Boltzmann transport, 4 runs (12 atoms, 7 bands): from 18 s (77 irreducible k-points) to 28 s (1,268 irreducible k-points) on 4 vCPUs (AMD EPYC), summing to 83 s.", "BoltzTraP2, band interpolation and Boltzmann transport (12 atoms, 7 bands, 3,306 irreducible k-points): 2.1 min on 32 vCPUs (AMD EPYC).", "Together these used 2.4 vCPU-hours."]}}